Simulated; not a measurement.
{"formula": "C13H12N2O5", "space_group": "P-1", "property": "spin–orbit splittings at the band edges", "method": {"name": "r²SCAN with spin–orbit coupling", "program": "dft", "known_error": "In our tests on 11 semiconductors with no atom heavier than tellurium, r²SCAN's split-off energies were typically 5% under the measured ones (in Carrier and Wei, arXiv:cond-mat/0403409), while its gaps are usually too narrow, and its spin splittings have had only one test against measurement (Sakano et al., arXiv:1205.3005)."}, "notes": ["The bands, and so the gap, were made self-consistent with spin–orbit coupling, with no atom moved.", "The crystal has an inversion, which with time reversal keeps every level twofold, so no band's spins are split.", "Coordinates of k are in the reciprocal axes of the conventional cell."], "caution": "The crystal's structure or ground state is in some doubt; see the notes after the results.", "values": {"r²SCAN_gap_without_the_coupling_eV": 1.58, "r²SCAN_gap_with_the_coupling_eV": 1.58, "valence_top_at": "zone-boundary point k = (0.5, 0, 0.5)", "conduction_bottom_at": "zone-boundary point k = (0.5, 0, 0.5)", "valence_spin_splitting_meV": 0, "valence_spin_splitting_coefficient_α_eV_Å": 0, "conduction_spin_splitting_meV": 0, "conduction_spin_splitting_coefficient_α_eV_Å": 0}, "structure": {"cell": {"a": 8.349, "b": 8.629, "c": 9.584, "alpha": 69.33, "beta": 80.78, "gamma": 63.74}, "sites": [["C", "2i", 0.0026, 0.0055, 0.2391], ["C", "2i", 0.021, 0.1162, 0.2993], ["C", "2i", 0.0217, 0.7855, 0.1476], ["C", "2i", 0.0949, 0.6313, 0.1041], ["C", "2i", 0.1261, 0.8422, 0.2037], ["C", "2i", 0.1819, 0.9581, 0.8034], ["C", "2i", 0.1871, 0.1104, 0.3411], ["C", "2i", 0.2425, 0.3844, 0.5224], ["C", "2i", 0.2794, 0.5299, 0.1171], ["C", "2i", 0.3007, 0.1117, 0.9077], ["C", "2i", 0.3101, 0.7374, 0.2163], ["C", "2i", 0.3088, 0.219, 0.4734], ["C", "2i", 0.3852, 0.5818, 0.1729], ["H", "2i", 0.0116, 0.5909, 0.062], ["H", "2i", 0.1495, 0.3789, 0.6159], ["H", "2i", 0.176, 0.5087, 0.4314], ["H", "2i", 0.285, 0.094, 0.027], ["H", "2i", 0.3017, 0.2448, 0.8471], ["H", "2i", 0.3423, 0.4079, 0.0841], ["H", "2i", 0.3562, 0.3929, 0.5564], ["H", "2i", 0.3748, 0.0923, 0.5629], ["H", "2i", 0.3924, 0.777, 0.26], ["H", "2i", 0.3999, 0.2247, 0.3784], ["H", "2i", 0.4254, 0.0054, 0.8871], ["H", "2i", 0.5274, 0.4988, 0.1837], ["O", "2i", 0.1533, 0.2114, 0.4286], ["O", "2i", 0.1725, 0.5808, 0.7717], ["O", "2i", 0.2256, 0.7559, 0.5612], ["O", "2i", 0.3234, 0.8322, 0.7946], ["O", "2i", 0.3338, 0.0262, 0.2972], ["N", "2i", 0.1412, 0.7287, 0.6759], ["N", "2i", 0.158, 0.0961, 0.8544]], "relaxed_in": "r²SCAN+rVV10", "starting_structure": "a measured one from the Crystallography Open Database"}, "ground_state": {"method": "r²SCAN+rVV10", "program": "dft", "energy_above_hull_meV_per_atom": 333, "magnetic_order": "none"}, "notes_on_the_results": {"notes": ["Without the coupling, neither edge is a threefold level that lies clear of the other bands, so no split-off energy is given.", "The remaining notes are on the crystal's structure and ground state.", "Its volume ends 8% smaller than in the measured structure from which it began. The calculation leaves out thermal and zero-point expansion.", "In our tests on crystals of molecules, so narrow a gap in r²SCAN+rVV10 was typically 25 to 40% narrower than HSE06's, which may itself be too narrow."]}, "run_times": {"this_property": ["r²SCAN single point, 2 runs (64 atoms): 5 s (18 k-points) and 21 s (80 k-points) on 16 vCPUs.", "r²SCAN single point with band energies, 3 runs (64 atoms, 18 k-points): from 16 s (bands at 25 k-points) to 21 s (bands at 98 k-points) on 16 vCPUs (Intel Xeon), summing to 57 s.", "r²SCAN+SOC single point with band energies (64 atoms, 18 k-points, with a search for the band edges over many further k-points): 39 s on 16 vCPUs (Intel Xeon).", "Together these used 33 vCPU-minutes."]}}